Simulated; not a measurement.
{"series": "Ions by the loss of C6H6 from M(C6H6)(CO)3, in the gas", "what_changes": "the central atom, M", "about": "These values are gathered from the members' own records, and the series may have further members that aren't given here. A pair of members is compared in the methods that have both. The methods disagree on it if two put it in opposite orders, each by more than any stated margin, and it's otherwise too close to tell if one is within that margin. Signs are counted likewise. A percentage is null where the mean size is within the margin. Agreement between methods doesn't show that they're right.", "quantities": [{"quantity": "the threshold at 0 K of dissociative ionisation, in eV", "methods_and_checks": ["A threshold is the least energy that an electron has to bring for the parts at rest, with no barrier or resonance calculated, and a negative one means that the step gives out energy. Single points in PySCF, in a triple-zeta basis with diffuse functions (quadruple zeta for CCSD(T)), on ωB97X-D3(BJ) structures, with a shared spin–orbit shift and, unless the value is vertical, zero-point energy. A member may never have been made. Each ion has the lowest form that any start reached. Other isomers weren't searched for, and may lie lower. The check that follows covers only the members that are marked as within it. On 16 measured thresholds of dissociative ionisation (of halomethanes, three hydrides and three carbonyls), ωB97M-V is off by a mean of 0.25 eV (2.1%), which passes the limit of 3% that was set beforehand, as do its trends."], "members": [{"member": "e⁻ + Cr(C6H6)(CO)3 → Cr(CO)3⁺ + C6H6 + 2 e⁻", "note": "ωB97M-V lies 0.48 eV outside the other functionals' range for this value, so the main value is unsure. In smaller compounds of transition metals where it did so, CCSD(T) usually lay towards the others.", "ωB97M-V": 8.38, "PBE0-D3(BJ)": 8.85, "r²SCAN-D4": 9.77, "B2GP-PLYP-D3(BJ)": 10.31}, {"member": "e⁻ + Mo(C6H6)(CO)3 → Mo(CO)3⁺ + C6H6 + 2 e⁻", "ωB97M-V": 10.36, "PBE0-D3(BJ)": 10.63, "r²SCAN-D4": 10.7, "B2GP-PLYP-D3(BJ)": 11.12}, {"member": "e⁻ + W(C6H6)(CO)3 → W(CO)3⁺ + C6H6 + 2 e⁻", "ωB97M-V": 11.19, "PBE0-D3(BJ)": 11.41, "r²SCAN-D4": 11.43, "B2GP-PLYP-D3(BJ)": 11.77}], "agreement": {"margin": 0.05, "all methods": {"on_each_member's_sign": {"agree": 3, "disagree": 0}, "on_each_pair's_order": {"agree": 3, "disagree": 0}}, "PBE0-D3(BJ) against ωB97M-V": {"on_each_member's_sign": {"agree": 3, "disagree": 0}, "on_each_pair's_order": {"agree": 3, "disagree": 0}, "mean_difference": 0.32, "mean_absolute_difference_as_percent_of_the_mean_size": 3.2, "mean_absolute_difference_in_changes_between_members_as_percent_of_their_mean_size": 8.9}, "r²SCAN-D4 against ωB97M-V": {"on_each_member's_sign": {"agree": 3, "disagree": 0}, "on_each_pair's_order": {"agree": 3, "disagree": 0}, "mean_difference": 0.657, "mean_absolute_difference_as_percent_of_the_mean_size": 6.6, "mean_absolute_difference_in_changes_between_members_as_percent_of_their_mean_size": 40.9}, "B2GP-PLYP-D3(BJ) against ωB97M-V": {"on_each_member's_sign": {"agree": 3, "disagree": 0}, "on_each_pair's_order": {"agree": 3, "disagree": 0}, "mean_difference": 1.09, "mean_absolute_difference_as_percent_of_the_mean_size": 10.9, "mean_absolute_difference_in_changes_between_members_as_percent_of_their_mean_size": 48.0}}}, {"quantity": "the threshold at 0 K of dissociative attachment, with the electron on what remains, in eV", "methods_and_checks": ["A threshold is the least energy that an electron has to bring for the parts at rest, with no barrier or resonance calculated, and a negative one means that the step gives out energy. Single points in PySCF, in a triple-zeta basis with diffuse functions (quadruple zeta for CCSD(T)), on ωB97X-D3(BJ) structures, with a shared spin–orbit shift and, unless the value is vertical, zero-point energy. A member may never have been made. Each ion has the lowest form that any start reached. Other isomers weren't searched for, and may lie lower. Thresholds of attachment aren't checked against measurements."], "members": [{"member": "e⁻ + Cr(C6H6)(CO)3 → Cr(CO)3⁻ + C6H6", "note": "The double hybrid lies 1.72 eV outside the other functionals' range for this value. Either side may be wrong, as where one determinant describes a species badly. The quartet of Cr(CO)3⁻ lies too close to its sextet to be sure of its spin.", "ωB97M-V": 1.56, "PBE0-D3(BJ)": 1.28, "r²SCAN-D4": 1.52, "B2GP-PLYP-D3(BJ)": 3.28}, {"member": "e⁻ + Mo(C6H6)(CO)3 → Mo(CO)3⁻ + C6H6", "ωB97M-V": 1.57, "PBE0-D3(BJ)": 1.28, "r²SCAN-D4": 1.14, "B2GP-PLYP-D3(BJ)": 1.53}, {"member": "e⁻ + W(C6H6)(CO)3 → W(CO)3⁻ + C6H6", "ωB97M-V": 1.75, "PBE0-D3(BJ)": 1.47, "r²SCAN-D4": 1.33, "B2GP-PLYP-D3(BJ)": 1.7}], "agreement": {"margin": 0.05, "all methods": {"on_each_member's_sign": {"agree": 3, "disagree": 0}, "on_each_pair's_order": {"agree": 1, "disagree": 1, "too_close_to_tell": 1}}, "PBE0-D3(BJ) against ωB97M-V": {"on_each_member's_sign": {"agree": 3, "disagree": 0}, "on_each_pair's_order": {"agree": 2, "disagree": 0, "too_close_to_tell": 1}, "mean_difference": -0.283, "mean_absolute_difference_as_percent_of_the_mean_size": 17.4, "mean_absolute_difference_in_changes_between_members_as_percent_of_their_mean_size": 5.3}, "r²SCAN-D4 against ωB97M-V": {"on_each_member's_sign": {"agree": 3, "disagree": 0}, "on_each_pair's_order": {"agree": 1, "disagree": 1, "too_close_to_tell": 1}, "mean_difference": -0.297, "mean_absolute_difference_as_percent_of_the_mean_size": 18.2, "mean_absolute_difference_in_changes_between_members_as_percent_of_their_mean_size": 205.3}, "B2GP-PLYP-D3(BJ) against ωB97M-V": {"on_each_member's_sign": {"agree": 3, "disagree": 0}, "on_each_pair's_order": {"agree": 1, "disagree": 1, "too_close_to_tell": 1}, "mean_difference": 0.543, "mean_absolute_difference_as_percent_of_the_mean_size": 37.1, "mean_absolute_difference_in_changes_between_members_as_percent_of_their_mean_size": 931.6}}}]}